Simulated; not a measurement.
{"formula": "SmS", "space_group": "Fm-3m", "property": "the elastic constants, and the bulk, shear and Young's moduli, in a hybrid", "method": {"name": "small strains in a hybrid, starting from the crystal as relaxed in HSEsol", "program": "dft", "run_in": "HSEsol", "as_run": ["There are no elastic constants in HSEsol. It has little or no gap there, and r²SCAN, which puts its 4f levels at the Fermi level, can't correct its stresses for the coarse k-mesh."], "in_general": "The crystal is strained slightly along each independent direction, in the hybrid that relaxed it and its own magnetic order. Each cell's atoms are relaxed on a coarse k-mesh, and r²SCAN's change of stress on a fine one corrects for that, except in a magnetic or correlated insulator, or where a strain nearly closes r²SCAN's gap. The moduli are Hill's means at 0 K. The DFT code relaxes the crystal and each strained cell's atoms, and gives the stresses. Our own scripts combine them and fit the constants.", "caveats": ["Its ground states have the 4f electrons of Sm in the valence, without multiplets, so a moment is a spin moment alone. The real Sm²⁺ ion has no moment in its ground state, since its orbital moment cancels its spin. So the magnetic order here isn't real, though in our tests with r²SCAN+U it moved the gap by 0.5 eV."]}, "values": {"bulk_modulus_in_GPa": null, "shear_modulus_in_GPa": null, "Young's_modulus_in_GPa": null}, "structure": {"cell": {"a": 5.898}, "sites": [["Sm", "4a", 0, 0, 0], ["S", "4b", 0.5, 0.5, 0.5]], "relaxed_in": "HSEsol", "starting_structure": "a measured one from the Crystallography Open Database"}, "notes_on_the_results": {"notes": ["There are no elastic constants in HSEsol. It has little or no gap there, and r²SCAN, which puts its 4f levels at the Fermi level, can't correct its stresses for the coarse k-mesh."]}}